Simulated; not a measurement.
{"formula": "CoRuSe4", "space_group": "P2_1/c", "property": "Bader charges", "method": {"name": "r²SCAN, with Bader's analysis of the density", "program": "our DFT code", "known_error": "In our tests on over 100 crystals, our DFT code's and VASP's mean charges of an element differed by 0.01 e in the median, and by about 0.3 e at most, in perchlorates, where our DFT code's match a calculation with all the electrons."}, "notes": ["A Bader charge is not an oxidation state: in a salt it's usually smaller, and in an alloy it also counts how the atoms share the space.", "Our own script averages the atoms' charges, and gives any maximum of the density on a bond between two like atoms of a non-metal or metalloid to those atoms.", "Electrons between the atoms, as in an electride, count as an atom's unless the density has a maximum there.", "The remaining notes are on the crystal's structure and ground state.", "Without a U, r²SCAN can turn an insulating sulfide or selenide with moments into a metal, as r²SCAN did GaV₄S₈ in our tests, though most such metals had no gap in HSE06 either.", "r²SCAN can give a metal moments that are too large, or that the real one lacks, and can choose the wrong order."], "values": {"mean_charges_e": {"Co": 0.57, "Ru": 0.42, "Se": -0.25}, "mean_basin_volumes_Å3": {"Co": 11.2, "Ru": 15.3, "Se": 19.6}}, "structure": {"cell": {"a": 5.91, "b": 5.949, "c": 5.965, "beta": 90.54}, "sites": [["Co", "2a", 0, 0, 0], ["Ru", "2d", 0.5, 0, 0.5], ["Se", "4e", 0.1171, 0.1204, 0.617], ["Se", "4e", 0.3786, 0.6184, 0.6184]], "relaxed_in": "r²SCAN", "starting_structure": "a calculated one, made by putting other elements into a structure from the Materials Project or the Crystallography Open Database and relaxing it with the learned potential PET-OMat"}, "ground_state": {"method": "r²SCAN", "program": "our DFT code", "energy_above_hull_meV_per_atom": 22, "magnetic_order": "ferromagnetic"}, "run_times": {"this_property": ["Our DFT code, r²SCAN single point with Bader charges (12 atoms, 432 k-points, spin-polarised): 1.7 min on 16 vCPUs (AMD EPYC)."]}}